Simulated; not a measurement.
{"formula": "LaRu4P12", "space_group": "Im-3", "property": "the elastic constants, and the bulk, shear and Young's moduli", "method": {"name": "small strains, starting from the crystal as relaxed in LDA", "program": "our DFT code", "run_in": "LDA", "as_run": ["Our DFT code strained the relaxed crystal, in LDA."], "in_general": "The cell is strained slightly along each independent direction, its atoms are relaxed, and the elastic constants are read from the stresses, in the ground state's own method and magnetic order. The moduli are Hill's means for a dense polycrystal at 0 K. They say how a perfect crystal gives at first, and nothing of when it yields or breaks. Our DFT code, VASP or ABINIT gives the forces and stresses, and our own scripts fit the constants to them. Outside our DFT code they also relax the atoms, and they correct VASP's stress for its cutoff."}, "notes": ["Our DFT code strained the relaxed crystal, in LDA."], "values": {"bulk_modulus_in_GPa": 186, "shear_modulus_in_GPa": 109, "Young's_modulus_in_GPa": 273}, "structure": {"cell": {"a": 7.99}, "sites": [["La", "2a", 0, 0, 0], ["Ru", "8c", 0.25, 0.25, 0.25], ["P", "24g", 0, 0.1452, 0.3574]], "relaxed_in": "LDA", "starting_structure": "a calculated one from the Materials Project"}, "notes_on_the_results": {"notes": ["Elastic constants in GPa (atoms relaxed under strains of about 2%): C₁₁ = 328, C₁₂ = 115, C₄₄ = 110.", "A polycrystal, by Hill's mean: bulk modulus 186 GPa, shear modulus 109 GPa, Young's modulus 273 GPa, Poisson's ratio 0.26."]}, "run_times": {"this_calculation": ["Our DFT code, LDA relaxation in a fixed cell for the elastic constants, 2 runs (17 atoms, 10×10×10 k-mesh): 60 s (5 steps) and 84 s (4 steps) on 16 vCPUs (AMD EPYC)."]}}